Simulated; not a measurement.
{"formula": "KFe(SeO4)2", "space_group": "C2/m", "property": "orbital make-up of the electronic states", "method": {"name": "r²SCAN+U (U = 2.5 eV on Fe), with Löwdin's projections of the states", "program": "our DFT code", "known_error": "In our tests on eleven compounds of Cr to Ni, VASP's U, which acts on other orbitals than our DFT code's, gave the d states 1 to 9 points more of the valence edge, in one made the lowest empty state another band's, and moved the d states' centre up by up to 0.4 eV and the anion's p down by up to 0.6 in the five where those were compared, while another choice of orbitals often changes a share by 10 to 60% of itself."}, "notes": ["Our DFT code projects the states on free atoms' orbitals, made orthogonal by Löwdin's method, and our own script averages over energy, so counts and shares are approximate.", "A shell's centre is the mean energy of the middle 80% of its filled states, over all its element's atoms, and its marks are the means around their 10% and 90% points. Its count includes its share of the bonds, so a formally empty shell has one too.", "What a shell has below the lowest energy that is counted, as in the 2s bands of N, O and F, is left out, so its count can be short.", "Energies are from the valence-band top, and states are counted down to −12 eV, or −17 for K 3p. A shell may have gaps between its marks, so its centre is a mean and needn't be a level. Weight in a distant band can pull a mark far out, and the centre too.", "The U lowers the filled states of the shell that it acts on and raises the empty ones, so these figures depend on its size.", "The shares of the highest filled and the lowest empty state are means over any states that are degenerate with them. Those within 0.3 eV can differ, since a flatter band nearby can outweigh that state.", "The rest of the states lies in shells that aren't named, such as most elements' outer s, or in no orbital, as between the atoms. Most metals' empty p shells aren't projected on, so their neighbours' counts and shares take in part of that weight.", "These states are calculated without spin–orbit coupling, which would split Se 4p.", "The remaining notes are on the crystal's structure and ground state.", "In our tests on oxides, the gap in r²SCAN with a U missed measured ones by 0.5 eV on average, and was about as often too wide as too narrow.", "r²SCAN+U can choose the wrong magnetic order, or give one to a crystal that really has none."], "values": {"filled_shells": {"K 3p": {"electrons_per_atom": 6.0, "centre_eV": -10.48, "lower_mark_eV": -10.6, "upper_mark_eV": -10.3}, "Fe 3d": {"electrons_per_atom": 5.6, "centre_eV": -5.6, "lower_mark_eV": -7.3, "upper_mark_eV": -1.8}, "Se 4p": {"electrons_per_atom": 1.4, "centre_eV": -5.29, "lower_mark_eV": -6.8, "upper_mark_eV": -2.8}, "O 2p": {"electrons_per_atom": 4.9, "centre_eV": -2.23, "lower_mark_eV": -6.4, "upper_mark_eV": -0.4}}, "shares_within_0.3_eV_of_the_valence_band_top_percent": {"O 2p": 94, "Fe 3d": 5, "the rest": 1}, "shares_within_0.3_eV_of_the_conduction_band_bottom_percent": {"Fe 3d": 89, "O 2p": 8, "Se 4p": 1, "the rest": 2}, "shares_of_the_highest_filled_state_percent": {"O 2p": 95, "Fe 3d": 3, "the rest": 1}, "shares_of_the_lowest_empty_state_percent": {"Fe 3d": 87, "O 2p": 7, "Se 4p": 1, "the rest": 6}}, "structure": {"cell": {"a": 8.351, "b": 5.448, "c": 7.949, "beta": 95.47}, "sites": [["K", "2a", 0, 0, 0], ["Fe", "2c", 0, 0, 0.5], ["Se", "4i", 0.3749, 0, 0.7025], ["O", "4i", 0.2367, 0, 0.5399], ["O", "4i", 0.3099, 0, 0.8872], ["O", "8j", 0.0097, 0.2545, 0.3153]], "relaxed_in": "r²SCAN+U (U = 2.5 eV on Fe)", "starting_structure": "a calculated one, made by putting other elements into a structure from the Materials Project or the Crystallography Open Database and relaxing it with the learned potential PET-OMat"}, "ground_state": {"method": "r²SCAN+U", "program": "our DFT code", "energy_above_hull_meV_per_atom": 0, "magnetic_order": "antiferromagnetic"}, "notes_on_the_results": {"notes": ["The highest energy at which K 3p holds most of the states is −10.36 eV, with no empty range between that and the next filled states."]}, "run_times": {"this_property": ["Our DFT code, r²SCAN+U single point with density of states (24 atoms, 60 k-points, 462-point k-mesh for the density of states, spin-polarised): 2.4 min on 16 vCPUs (AMD EPYC)."]}}